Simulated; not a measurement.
{"formula": "GaN", "space_group": "F-43m", "property": "point defect", "of": {"defect": "O on N's site"}, "method": {"name": "DD-RSH-CAM supercell at one k-point, with the atoms held where r²SCAN left them after a search in PBEsol, and corrected for its size", "program": "VASP 6.6.1, with our DFT code for the band gap and the permittivities, and pydefect 0.10.1 for the correction", "known_error": "Seventeen donors' levels were 0.19 eV from measured ones on average, but the six deeper than 0.1 eV were 0.4 off and the worst 1.7."}, "notes": ["Charges from +1 to −1 were calculated, in a supercell of 54 atoms whose images lie 9.5 Å apart. There, at one mean-value k-point, away from Γ, VASP relaxed seven defect structures with PBEsol, and then, with r²SCAN, the best at each charge that the defect held. A relaxation stops, often at its first step in the second functional, once it is predicted to gain under 4 meV more in the first or 8 meV in the second, and that gain is counted. One that runs out of steps may have up to 50 meV left. The size correction (after Kumagai and Oba) uses a static permittivity of 9.9.", "A DX centre isn't ruled out, since the search has missed that deep state of charge −1 in other such donors. Only the nearest neighbours are listed, so longer bonds may be left out.", "A shallow level's depth isn't the hybrid's own, since the model takes its mass and permittivity from the study in r²SCAN.", "The remaining notes are on the crystal's structure and ground state.", "The gap in r²SCAN is typically 20 to 30% too narrow, by our tests."], "values": {"host_band_gap_eV": 3.42, "stable_charges": [1, 0], "transition_levels": [{"charges": "+1/0", "above_valence_band_eV": 3.4, "below_conduction_band_eV": 0.03, "kind": "shallow donor"}]}, "measured": ["Measured on GaN (wurtzite, P63mc): defect level below the conduction band 33 meV (for O, donor).", "Measured on GaN (P63mc): defect level below the conduction band 39 meV (for O, donor, N site, low concentration limit).", "Measured on GaN (P63mc): defect level below the conduction band 0.03 eV (for O, donor, N site).", "Measured on GaN (P63mc): defect level below the conduction band 33.5 meV (single crystal, for O, donor, two-electron PL spectra).", "Measured on GaN (wurtzite, P63mc): defect level below the conduction band 0.03 eV (for O, donor, on N site).", "Measured on GaN (P63mc): defect level below the conduction band 32.6 meV (for O, donor, tentative impurity identification, optical measurements)."], "structure": {"cell": {"a": 4.498}, "sites": [["Ga", "4a", 0, 0, 0], ["N", "4c", 0.25, 0.25, 0.25]], "relaxed_in": "r²SCAN", "starting_structure": "a calculated one from the Open Quantum Materials Database"}, "ground_state": {"method": "r²SCAN", "program": "our DFT code", "energy_above_hull_meV_per_atom": 7, "magnetic_order": "none"}, "repeats": [{"of": "the study of a defect in DD-RSH-CAM", "report": ["Our DFT code repeated one DD-RSH-CAM run for each charge that counts, on the structure that was picked from VASP's runs, with its own PAW files. Counting from the valence-band top, it has (+1/0) shallow, about 0.025 eV from the conduction-band bottom by a hydrogen-like model (shallow, about 0.025 eV from the conduction-band bottom by a hydrogen-like model). VASP's values are in brackets. Any hydrogen-like estimate comes from our DFT code's own mass. The gap, the step from the supercell's k-point to the true valence-band top and the permittivity weren't repeated. Our DFT code's orbitals weren't examined, so VASP's runs decide which states count. A shallow level is a hydrogen-like estimate, and the search for a deeper state wasn't repeated.", "VASP finds no acceptor level, and the states that our DFT code repeated give none."], "run_times": {"this_calculation": ["Our DFT code, DD-RSH-CAM single point, 3 runs (54 atoms, 1 k-point): from 93 s (charged cell) to 4.1 min (spin-polarised) on 16 vCPUs (AMD EPYC), summing to 7.2 min.", "pydefect, finite-size charge corrections: 3 s on 4 vCPUs (Intel Xeon).", "Our DFT code, r²SCAN single point with band energies (2 atoms, 9×9×9 k-mesh, bands at 26 k-points): 4 s on 4 vCPUs (AMD EPYC).", "Together these used 1.9 vCPU-hours."]}}], "notes_on_the_results": {"notes": ["VASP then ran DD-RSH-CAM on two of the defect's structures and on the perfect cell, with the atoms held. Those are the states that were stable in r²SCAN or might become so, and the hybrid hasn't tested any other charge. The valence-band top is the perfect cell's highest level, moved by r²SCAN's step from its k-point to the true top, and the gap of 3.4 eV is DD-RSH-CAM's by our DFT code. DD-RSH-CAM's share of exact exchange falls from 100% at short range to 18% at long range, which is the inverse of the crystal's electronic permittivity, and is half way between at 0.3 Å.", "As the Fermi level rises through the gap, the defect's charge goes from +1 to 0. (+1/0) is shallow: no deeper state of its electron was found, and a hydrogen-like model with a calculated band mass of 0.18 free-electron masses binds it by roughly 0.025 eV. No negative state was found to be stable in the gap.", "Counting from the valence-band top, the study from r²SCAN's energies, in HSE06's gap of 3.0 eV, has (+1/0) shallow, about 0.025 eV from the conduction-band bottom by a hydrogen-like model.", "At a charge of +1, it has 4 Ga at 2.02 Å, where N had 4 Ga at 1.95 Å.", "The remaining notes are on the crystal's structure and ground state.", "The crystal lies 7 meV per atom above another structure of this formula, one from the Materials Project in space group P6_3mc."]}, "run_times": {"this_property": ["Our DFT code, r²SCAN DFPT permittivity and Born charges with their ground state (2 atoms, 9×9×9 k-mesh, 9×9×9 k-mesh for the density and further k-points of its own for the field's response): 8 s on 4 vCPUs (Intel Xeon Platinum 8488C).", "Our DFT code, RPA@r²SCAN dielectric matrix at one q-point with its ground state (2 atoms, 16 k-points, 204 empty bands, 150 eV screening cutoff): 1 s on 4 vCPUs (AMD EPYC).", "Our DFT code, DD-RSH-CAM single point (2 atoms, 7×7×7 k-mesh): 3 s on 16 vCPUs (AMD EPYC).", "Our DFT code, r²SCAN single point (2 atoms, 7×7×7 k-mesh): 3 s on 4 vCPUs (Intel Xeon 6975P-C).", "Our DFT code, HSE06 single point (2 atoms, 7×7×7 k-mesh): 2 s on 16 vCPUs (AMD EPYC).", "Our DFT code, r²SCAN single point with band energies (2 atoms, 9×9×9 k-mesh, bands at 4 k-points): 5 s on 4 vCPUs (AMD EPYC).", "Our DFT code, r²SCAN DFPT Γ-point phonons, permittivity and Born charges with their ground state (2 atoms, 9×9×9 k-mesh, 9×9×9 k-mesh for the density and further k-points of its own for the field's response): 14 s on 4 vCPUs (Intel Xeon Platinum 8124M).", "pydefect, finite-size charge corrections, 8 runs: 2 s each on 4 vCPUs (AMD EPYC), summing to 16 s.", "Its runs, timed or not, include those on the perfect crystal, and the semilocal search for the defect's structures."]}}